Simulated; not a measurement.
{"formula": "BaNiO2", "space_group": "Cmcm", "property": "point defect", "of": {"defect": "F on O's site"}, "method": {"name": "r²SCAN supercell at one k-point, searched from several starting structures in PBEsol, corrected for its size, and set against HSE06's band edges", "program": "VASP 6.6.1, with our DFT code for the band edges and the permittivity, our DFT code for the search for higher spins, and pydefect 0.10.1 for the correction", "known_error": "Twenty donors' levels were 0.15 eV from measured ones on average, but the seven deeper than 0.1 eV were 0.4 off and the worst 1.4; formation energies were 0.5 eV off for Schottky and Frenkel pairs, nearly all in halides, and a like calculation of neutral oxygen vacancies was 0.8 eV off."}, "notes": ["Charges from +1 to −1 were calculated, in a supercell of 48 atoms whose images lie 9.5 Å apart. There, at one mean-value k-point, away from Γ, VASP relaxed nine defect structures with PBEsol, and then, with r²SCAN, the best at each charge that the defect held. A relaxation stops, often at its first step in the second functional, once it is predicted to gain under 4 meV more in the first or 8 meV in the second, and that gain is counted. One that runs out of steps may have up to 50 meV left. The size correction (after Kumagai and Oba) uses a static permittivity of 11 to 74 by axis.", "F₂ and O₂ are taken as no richer than at 1000 K and 1 bar, and all else is at 0 K."], "caution": "Some of these results are doubtful; see the notes after them.", "values": {"host_band_gap_eV": 2.68, "stable_charges": null, "transition_levels": [{"charges": "+1/0", "above_valence_band_eV": null, "below_conduction_band_eV": null}, {"charges": "0/-1", "above_valence_band_eV": null, "below_conduction_band_eV": null}], "formation_energy_with_fermi_level_at_valence_band_top_eV": {"+1": null, "0": null, "-1": 3.24}, "formation_energy_with_fermi_level_in_mid_gap_eV": null, "growth_for_these_energies": {"favours_the_defect": "most", "chemical_potentials_from_elements_at_0_K_eV": {"F": -4.49, "O": -2.33}, "in_equilibrium_with": ["elemental Ni", "solid BaF₂ from the Materials Project"]}, "unpaired_electrons": {"+1": null, "0": 1, "-1": 0}}, "structure": {"cell": {"a": 5.707, "b": 9.254, "c": 4.75}, "sites": [["Ba", "4c", 0, 0.3449, 0.25], ["Ni", "4a", 0, 0, 0], ["O", "8g", 0.2192, 0.0795, 0.25]], "relaxed_in": "r²SCAN", "starting_structure": "a calculated one from the Materials Project"}, "ground_state": {"method": "r²SCAN", "program": "our DFT code", "energy_above_hull_meV_per_atom": 0, "magnetic_order": "none"}, "notes_on_the_results": {"notes": ["Aligned by the mean electrostatic potential, HSE06's valence-band top lies 1.36 eV below r²SCAN's, and its conduction-band bottom 0.50 eV above r²SCAN's, whose gap is 0.82 eV with the supercell's settings. Unless it is said below, a deep level stays put while those edges move, so its depth changes by that edge's shift.", "At a charge of +1, with two unpaired electrons and 59% of the atoms' spin on one Ni, it has 2 Ni at 2.00 to 2.31 Å and 3 Ba at 2.73 to 2.80 Å, where O had 2 Ni at 1.88 Å and 3 Ba at 2.70 to 2.95 Å, and lies 0.3 Å off the site. At a charge of 0, with one unpaired electron and 63% of the atoms' spin on two Ni, it has 4 Ba at 2.57 to 3.05 Å, 1 O at 2.66 Å and 2 Ni at 3.05 Å, where O had 2 Ni at 1.88 Å and 2 Ba at 2.70 to 2.76 Å, and lies 1.2 Å off the site. At a charge of −1, it has 4 Ba at 2.57 to 3.09 Å and 1 O at 2.63 Å, where O had 2 Ni at 1.88 Å and 2 Ba at 2.70 to 2.76 Å (of which 2 Ni are now 3.16 Å away), and lies 1.3 Å off the site.", "Where a closed shell's last filled and first empty orbitals lay close in energy and were at least partly localised, our DFT code relaxed it in r²SCAN both without spin and as a triplet. For the charge of +1, where they lay 0.43 eV apart, the triplet was then relaxed in VASP too, and there it lies 0.11 eV lower than the closed shell, and so takes its place. So the spin at +1 is unsure in r²SCAN. The same test on that triplet gave a quintet, which puts a hole into the valence band, and so isn't counted as a state of the defect; its total energy is 0.22 eV lower than the triplet's. With the true, wider gap the defect might hold such a quintet, so the spin at +1 is unsure in r²SCAN. No state with opposed spins and no net moment was sought.", "For the charge of +1 the higher spin is passed over only for how its spread carriers are counted. With the true, wider gap the defect might hold them otherwise than in r²SCAN, and that spin might then be the lower. So the energy at a charge of +1 turns on that, and isn't settled. That leaves the list of stable charges and the levels (+1/0) and (0/−1) unsettled.", "The following capture's numbers are only for information, and aren't settled, since the energy of one of its two charges isn't. At a charge of 0 the defect can capture a hole from the valence-band top, which frees 1.44 eV. Its luminescence isn't settled, since with the atoms held the charge of +1 didn't stay on the defect, so these numbers are only for information. The atoms then move, and give 0.50 eV to phonons, so the emission peaks at 0.94 eV. Of that relaxation, 0.13 eV is the correction for the cell's size, mostly for the ions' polarisation beyond it. The motion and its forces are only those within the cell. By the forces that set off that motion, the phonons' mean energy is 11 meV, and so the Huang–Rhys factor is 46. That makes the band 0.17 eV wide at half its height in the cold, and 0.38 eV at 300 K. The two states' parabolas cross 0.45 eV up, which is the classical barrier to capture without light. Any error in HSE06's gap passes into these energies. Stiff modes rule the phonons' mean energy, so the Huang–Rhys factor is a lower bound. In our tests in GaN, this method's emission peaks were 0.15 to 0.9 eV too low.", "This method gives each carrier all of its band edge's move from r²SCAN to HSE06, or none of it, though a carrier may really take a part. Carriers that several atoms near the defect share are given none, which may leave the calculated state too low at a charge of +1 and 0. So the energy at a charge of +1 or 0 turns on that, and isn't settled. That leaves the same results unsettled.", "These numbers aren't settled, and are only for information. The charges that came out stable are +1, 0 and −1. With the Fermi level at the valence-band top, the formation energy came out at 0.34 eV at a charge of +1 and 1.78 eV at 0. Counted from the valence-band top, the runs put the level (+1/0) at 1.44 eV and the level (0/−1) at 1.46 eV. In mid-gap the formation energy came out at 1.68 eV.", "Each charge's spin was chosen in PBEsol, unless a triplet was run as above, and at a k-point that splits degenerate levels, so a higher one may be the true one. Only the nearest neighbours are listed, so longer bonds may be left out. The host's Ni may turn high-spin beside a defect, which wasn't sought, so lower states may have been missed. In such a compound of Ni, HSE06's gap may be too wide as well as too narrow, and the levels' depths err with it. The edges' error also passes into the formation energies of charged states, and of those with a shallow or localised carrier.", "The remaining notes are on the crystal's structure and ground state.", "At its size, the gap in r²SCAN is typically 20 to 40% too narrow, by our tests, and can be under half the real one."]}, "run_times": {"this_property": ["Our DFT code, r²SCAN single point (8 atoms, 72 k-points): 6 s on 4 vCPUs (AMD EPYC).", "Our DFT code, HSE06 single point with band energies (8 atoms, 126 k-points, bands at 5 k-points): 72 s on 16 vCPUs (AMD EPYC).", "Our DFT code, r²SCAN single point with band energies (8 atoms, 180 k-points, bands at 4 k-points): 7 s on 4 vCPUs (AMD EPYC).", "Our DFT code, r²SCAN DFPT Γ-point phonons, permittivity and Born charges with their ground state (8 atoms, 216 k-points, further k-points of its own for the field's response): 41 s on 16 vCPUs (AMD EPYC).", "Our DFT code, r²SCAN DFPT Γ-point phonons with their ground state (8 atoms, 756 k-points): 35 s on 16 vCPUs (AMD EPYC).", "pydefect, finite-size charge corrections, 13 runs: 2 to 4 s each on 4 vCPUs, summing to 36 s.", "Our DFT code, r²SCAN relaxation of a supercell's atoms, to compare its spins, 4 runs (48 atoms, 1 k-point): from 49 s (2 steps) to 4.2 min (spin-polarised, 5 steps) on 4 vCPUs (Intel Xeon), summing to 11 min.", "Its runs, timed or not, include those on the perfect crystal, and any on an element, but not those behind its hull of competing phases."]}}